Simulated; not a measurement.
{"formula": "La2Zn2O5", "space_group": "Pnma", "property": "surface energy and band edges", "of": {"face": "(0 0 1)", "termination": "2 O, with 2 O at 1.18 Å, O at 1.69 Å and Zn at 2.09 Å beneath it as cut"}, "method": {"name": "r²SCAN on a slab, with HSE06 for the band edges that are marked so", "program": "dft", "known_error": "In our tests on ten faces, ionisation energies were on average 0.4 eV off in HSE06 and 0.8 in r²SCAN, and up to 1.1 and 1.7 too low (MgO), and seven faces' affinities 0.3 and 0.4 eV off on average, and up to 0.9 and 1.2; the surface energy is untested."}, "notes": ["The band edges are the crystal's own, and leave out the face's states in the gap.", "The cut isn't flat, but goes round some atoms.", "The cut breaks 18.2 La–O (2.49 to 3.18 Å) and 15.9 Zn–O (1.93 to 2.30 Å) bonds per nm², for the two new faces together.", "The slab is bare and stoichiometric. A learned potential (PET-OMat) chose its cut and starting positions, from which r²SCAN relaxed it, with its middle held. A reconstruction may have been missed.", "The remaining notes are on the crystal's structure and ground state.", "The gap of an oxide of Zn, Cd, In or tetravalent Sn in r²SCAN is often half the real one."], "caution": "Some of these results are doubtful; see the notes after them.", "structure": {"cell": {"a": 5.545, "b": 15.868, "c": 5.682}, "sites": [["La", "8d", 0.0288, 0.1133, 0.4882], ["Zn", "4a", 0, 0, 0], ["Zn", "4c", 0.0439, 0.25, 0.9487], ["O", "4c", 0.399, 0.25, 0.8775], ["O", "8d", 0.0353, 0.6415, 0.9189], ["O", "8d", 0.2143, 0.5174, 0.2878]], "relaxed_in": "r²SCAN", "starting_structure": "a calculated one from the Alexandria database", "slab": {"atoms": 108, "thickness_A": 17.0, "surface_cell": {"a": 5.54, "b": 15.87, "gamma": 90.0}}}, "values": {"surface_energy_J_per_m2": 0.97, "ionisation_energy_eV": 4.4, "electron_affinity_eV": 2.13, "ionisation_energy_hse06_eV": 5.18, "electron_affinity_hse06_eV": 1.78, "gap_at_face_eV": 1.95, "empty_surface_states_below_conduction_bottom_eV": 0.32, "tensile_surface_stress_averaged_over_directions_N_per_m": -0.1, "outer_atoms_move_out_from_slab_middle_A": {"O": -2.35}}, "ground_state": {"method": "r²SCAN", "program": "dft", "energy_above_hull_meV_per_atom": 52, "magnetic_order": "none"}, "notes_on_the_results": {"notes": ["Relaxing forms new Zn–O bonds of 1.88 Å in place of severed ones.", "It moves O atoms by up to 3.3 Å, so the values are of a face that has rearranged, and may no longer end as it was cut.", "The surface stress isn't converged with thickness: a thinner slab gives 0.6 N/m.", "Another cut of this face gives 0.95 J/m²."]}, "run_times": {"this_property": ["The learned potential PET-OMat, first guess at the structure, which DFT may not use (36 atoms): 12 s on 4 vCPUs (AMD EPYC).", "The learned potential PET-OMat, screening and relaxations of candidate slabs, 4 runs: from 2.1 min (at most 128 atoms, 1 face) to 9.4 min (at most 128 atoms, 12 faces) on 16 vCPUs, summing to 19 min.", "r²SCAN relaxation in a fixed cell, 5 runs (cell with vacuum): from 33 s (36 atoms, 9 k-points, 5 steps) to 4.0 min (72 atoms, 6 k-points, 7 steps) on 4 vCPUs, summing to 9.6 min.", "r²SCAN relaxation in a fixed cell, 5 runs (cell with vacuum): from 37 s (72 atoms, 9 k-points, 6 steps) to 2.6 min (108 atoms, 6 k-points, 9 steps) on 16 vCPUs, summing to 7.5 min.", "r²SCAN single point, 12 runs: from 21 s (36 atoms, 16 k-points, cell with vacuum) to 2.4 min (72 atoms, 8 k-points, cell with vacuum) on 4 vCPUs, summing to 12 min.", "r²SCAN single point, 9 runs (cell with vacuum): from 14 s (72 atoms, 3 k-points) to 99 s (144 atoms, 8 k-points) on 16 vCPUs, summing to 7.8 min.", "r²SCAN single point with band energies, 5 runs (cell with vacuum): from 2.1 min (72 atoms, 16 k-points, bands at 28 k-points) to 5.2 min (144 atoms, 8 k-points, bands at 18 k-points) on 16 vCPUs, summing to 19 min.", "r²SCAN single point with band energies (36 atoms, 18 k-points, bands at 1 k-point): 18 s on 4 vCPUs (AMD EPYC).", "HSE06 single point, 6 runs: from 19 s (36 atoms, 18 k-points) to 3.0 min (72 atoms, 6 k-points, cell with vacuum) on 16 vCPUs, summing to 11 min.", "Together these used 18 vCPU-hours.", "These runs were for 5 cuts of its faces together."]}}